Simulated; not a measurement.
{"formula": "La3PdPt2Sn3", "space_group": "P-62m", "property": "Mössbauer parameters", "of": {"nucleus": "119Sn"}, "method": {"name": "r²SCAN", "program": "dft", "known_error": "In our tests its isomer shifts missed 27 measured ones by 0.12 mm/s on average, and its splittings were typically a quarter off, and too large for tin(II)."}, "notes": ["The parameters are for atoms at rest. Velocities are for the γ ray of 23.87 keV. The splitting has the sign of eQVzz, for the excited level's tabulated quadrupole moment Q of −132 mb (Stone, IAEA, INDC(NDS)-0833, 2021).", "The isomer shift is against CaSnO₃ or SnO₂, from the density at the nucleus by a straight line that is fitted to the measured shifts of 27 sites. How well it ranks similar crystals hasn't been tested.", "Spin–orbit coupling is left out, which can move the gradients at and beside Pt and Sn. In our tests it moved some heavy elements' by next to nothing, and Bi's in Bi₂Se₃ by over half."], "values": {"sites": {"Sn": {"isomer_shift_mm_per_s": 1.88, "quadrupole_splitting_mm_per_s": -0.81, "Vzz_1e21_V_per_m2": 9.5, "asymmetry": 0.44, "Vzz_axis": "at right angles to c"}}}, "structure": {"cell": {"a": 7.698, "c": 4.204}, "sites": [["La", "3f", 0.4162, 0, 0], ["Pd", "1a", 0, 0, 0], ["Pt", "2d", "1/3", "2/3", 0.5], ["Sn", "3g", 0.7534, 0, 0.5]], "relaxed_in": "r²SCAN", "starting_structure": "a calculated one from the Open Quantum Materials Database"}, "ground_state": {"method": "r²SCAN", "program": "dft", "energy_above_hull_meV_per_atom": 0, "magnetic_order": "none"}, "notes_on_the_results": {"notes": ["By Löwdin's projections, Sn's valence shell holds 1.39 s and 2.86 p electrons, of which the p orbital along the axis of Vzz holds 0.86 electrons, and the two across it 1.00 each on average. These counts move charge from anions to cations, so they compare only between sites with like neighbours, and to about 0.03 electron. In our tests an imbalance of under 0.2 electron followed the gradient poorly. In a few test crystals an s electron was worth about +3.6 mm/s of shift, and a p electron −0.4."]}, "run_times": {"this_property": ["r²SCAN single point with electric field gradients (9 atoms, 2,420 k-points): 30 s on 16 vCPUs (AMD EPYC).", "r²SCAN single point with electric field gradients (9 atoms, 1,215 k-points): 58 s on 4 vCPUs (AMD EPYC).", "r²SCAN single point (9 atoms, 588 k-points): 55 s on 4 vCPUs (AMD EPYC).", "Together these used 16 vCPU-minutes."]}}